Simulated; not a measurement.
{"formula": "Sr2MgMoO6", "space_group": "I4/m", "property": "doping limits", "method": {"name": "r²SCAN supercells of the charged native defects, at one k-point, corrected for their size, and set against HSE06's band edges", "program": "VASP 6.6.1, with our DFT code for the band edges and the permittivity, and pydefect 0.10.1 for the correction", "known_error": "Where two crystals' limits differed by 0.75 eV or more, the one with the lower value had reached the higher measured carrier density in 26 of 26 p-type pairs, mostly against three oxides, and 36 of 47 n-type ones, and in wide gaps the limits can be too hopeful by 0.7 eV or more."}, "notes": ["The limits are from vacancies of Sr, Mg, Mo and O; the vacancy of a whole MoO₆ ion; interstitial Sr, Mg, Mo and O; the antisites O on Sr, O on Mg, O on Mo, Sr on O, Mg on O, Mo on O, Mo on Sr, Mo on Mg, Sr on Mo and Mg on Mo. Net charges are in brackets, with any spin. With its electrons paired, each is taken at its usual charges, or, if it has none, at growing charges of both signs, up to one that is too great for it, and beyond 4 only as far as its ions' full charges lead. Unpaired electrons are tried where one of those states has a level for them. A listed state needn't be the defect's stable one anywhere in the gap, and at a high charge may include carriers that the host traps beside it. No molecular ion was calculated as an interstitial. The supercell has 60 atoms, and its images lie 9.6 Å apart. There, at one mean-value k-point, away from Γ, VASP relaxed 118 defect structures with PBEsol, and then, with r²SCAN, each defect's best at each charge that it held. A relaxation stops, often at its first step in the second functional, once it is predicted to gain under 4 meV more in the first or 8 meV in the second, and that gain is counted. One that runs out of steps may have up to 50 meV left. The size correction (after Kumagai and Oba) uses a static permittivity of 21 to 25 by axis.", "A limit is the Fermi level at which the first of these native defects costs nothing, and says nothing of whether a dopant dissolves or is shallow.", "Aligned by the mean electrostatic potential, HSE06's valence-band top lies 0.73 eV below r²SCAN's, and its conduction-band bottom 0.24 eV above r²SCAN's, whose gap is 2.57 eV with the supercell's settings. HSE06 can make a gap this wide too narrow, and both limits too hopeful. In our tests the limits were up to 0.7 eV too hopeful in main-group oxides and nitrides, and the gaps fell shortest in salts, while those of titanates and a tantalate were about right. The chemical potentials are bounded by the crystal's competing phases, calculated in our DFT code with r²SCAN at 0 K, and by O₂ at 1000 K and 1 bar, with free energies from CODATA and the NIST-JANAF tables. Any lower form of its own formula is ignored.", "The remaining notes are on the crystal's structure and ground state.", "A measured crystal that otherwise matches it is reported with a distortion to a lower symmetry, which the calculated one lacks.", "The gap in r²SCAN is typically 20 to 30% too narrow, by our tests."], "caution": "Some of these results are doubtful; see the notes after them.", "structure": {"cell": {"a": 5.559, "c": 7.96}, "sites": [["Sr", "4d", 0, 0.5, 0.25], ["Mg", "2a", 0, 0, 0], ["Mo", "2b", 0, 0, 0.5], ["O", "4e", 0, 0, 0.259], ["O", "8h", 0.2239, 0.2946, 0]], "relaxed_in": "r²SCAN", "starting_structure": "a calculated one from the Materials Project"}, "values": {"host_band_gap_eV": 3.54, "p_type_limit_above_valence_band_eV": 1.76, "n_type_limit_below_conduction_band_eV": -0.82, "growth_for_these_limits": "the best for each doping", "are_only_lower_bounds": true}, "ground_state": {"method": "r²SCAN", "program": "our DFT code", "energy_above_hull_meV_per_atom": 0, "magnetic_order": "none"}, "notes_on_the_results": {"notes": ["p-type limit: 1.76 eV, counted from the valence-band top into the gap. With the Fermi level there, Mo on Mg (4+) costs nothing. This is in the growth that favours p-type doping most, with chemical potentials, counted from the elements at 0 K, of −4.85 eV for Sr, −4.85 eV for Mg, −7.83 eV for Mo and −1.10 eV for O, in equilibrium with O₂ gas at 1000 K and 1 bar, solid MgO from the Materials Project and solid SrO from the Materials Project.", "In that growth, with the Fermi level at the valence-band top, the formation energies, in the order in which the donors would pin it, are −7.05 eV for Mo on Mg (4+), −2.44 eV for the O vacancy (2+), −4.27 eV for the MoO₆ vacancy (6+), −2.06 eV for Mo on Sr (4+), −1.13 eV for Mg on O (4+), −0.38 eV for interstitial Mo (6+), 0.51 eV for Mo on O (8+), 0.31 eV for Sr on O (4+), 0.25 eV for Mo on Sr (3+, spin 1/2), 0.87 eV for Mo on O (7+, spin 1/2), 0.77 eV for interstitial Mo (5+, spin 1/2), 0.57 eV for interstitial Mg (2+), 1.75 eV for Mo on O (6+), 1.22 eV for Mg on O (3+, spin 1/2), 3.42 eV for O on Mo (5+, spin 1/2), 3.61 eV for Mo on O (5+, spin 1/2), 3.62 eV for O on Mo (4+), 2.87 eV for Sr on O (3+, spin 1/2), 2.90 eV for interstitial Sr (3+, spin 1/2), 2.71 eV for interstitial Sr (2+), 5.45 eV for Mo on O (4+), 4.67 eV for O on Mo (3+, spin 1/2), 3.56 eV for O on Mg (2+), 4.99 eV for Mg on O (2+), 7.66 eV for Mo on O (3+, spin 1/2), 4.25 eV for O on Mg (+, spin 1/2), 4.76 eV for O on Sr (+, spin 1/2) and 10.50 eV for Mo on O (2+). Where a defect costs more at a greater charge, by these energies it never takes that charge with the Fermi level in the gap. For O on Mo (2+), a lower form of Sr on O (4+), a lower form of Mo on O (4+) and a lower form of Mo on O (8+) there is only a rough estimate from PBEsol, by which each would pin the Fermi level later. Mo on Mg (4+) has 6 O at 1.91 Å, where Mg had 6 O at 2.06 Å.", "n-type limit: −0.82 eV, counted from the conduction-band bottom into the gap, and so inside the band. Only with the Fermi level there would the Mg vacancy (2−) and Mg on Mo (4−) cost nothing. This is in the growth that favours n-type doping most, with chemical potentials, counted from the elements at 0 K, of −2.31 eV for Sr, −2.51 eV for Mg, 0.00 eV for Mo and −3.64 eV for O, in equilibrium with elemental Mo and solid SrO from the Materials Project.", "In that growth, with the Fermi level at the conduction-band bottom, the formation energies, in the order in which the acceptors would pin it, are 1.64 eV for the Mg vacancy (2−), 3.28 eV for Mg on Mo (4−), 1.97 eV for the Sr vacancy (2−), 8.44 eV for the Mo vacancy (6−), 4.69 eV for Mg on Mo (3−, spin 1/2), 6.75 eV for Sr on Mo (4−), 9.44 eV for the Mo vacancy (5−, spin 1/2), 3.85 eV for interstitial O (2−), 8.54 eV for O on Sr (4−), 6.47 eV for O on Sr (3−, spin 1/2), 13.65 eV for O on Mo (6−), 8.09 eV for Sr on Mo (3−, spin 1/2), 13.91 eV for O on Mo (5−, spin 1/2), 6.54 eV for O on Mg (2−), 6.77 eV for O on Sr (2−), 14.51 eV for O on Mo (4−), 4.46 eV for interstitial O (−, spin 1/2), 14.95 eV for O on Mo (3−, spin 1/2), 16.37 eV for O on Mo (2−, spin 1), 8.73 eV for O on Mg (−, spin 1/2) and 17.91 eV for O on Mo (−, spin 3/2). Where a defect costs more at a greater charge, by these energies it never takes that charge with the Fermi level in the gap. For O on Mg (4−) there is only a rough estimate from PBEsol, by which it would pin the Fermi level later. Around the Mg vacancy (2−), its 6 nearest O (at first 2.06 Å away) move about 0.1 Å outwards.", "O on Sr (2+), O on Mg (4+) and O on Mg (3+) are left out, since each doesn't hold that charge here, and takes electrons from the valence band or from distant atoms. The O vacancy (+), interstitial Mg (+), Sr on O (2+), O on Mo (8−), O on Mo (7−), Sr on O (2−), Sr on O (−), Mg on O (2−), Mg on O (−), Mo on O (2−) and Mo on O (−) are left out, since each doesn't hold that charge here, and gives electrons to the conduction band or to distant atoms. Whether a defect holds a charge was tested only in PBEsol or r²SCAN, so a state that is left out might be held with the Fermi level between r²SCAN's band edge and HSE06's. The n-type limit lies beyond r²SCAN's own band edge, so such a state could pin the Fermi level sooner. A hole or an electron in a wide orbital that is made of a band's own states is taken to move with that band's edge from r²SCAN to HSE06. The formation energies above include that change, which is 0.73 eV for interstitial Sr (3+, spin 1/2). Far inside a band, a charge state that wasn't calculated can form first. So may one that the defect doesn't hold at the band's edge. Such a limit can therefore be too hopeful, by up to about 1 eV.", "A self-trapped electron in the perfect crystal, which isn't counted here, costs nothing with the Fermi level 0.33 eV below the conduction-band bottom, so by this method it pins the Fermi level there first."]}, "run_times": {"this_property": ["Our DFT code, r²SCAN single point (10 atoms, 4×4×4 k-mesh): 7 s on 4 vCPUs (AMD EPYC).", "Our DFT code, HSE06 single point with band energies (10 atoms, 4×4×4 k-mesh, bands at 3 k-points): 27 s on 16 vCPUs (AMD EPYC).", "Our DFT code, r²SCAN single point with band energies (10 atoms, 6×6×6 k-mesh, bands at 4 k-points): 8 s on 4 vCPUs (AMD EPYC).", "Our DFT code, r²SCAN DFPT Γ-point phonons, permittivity and Born charges with their ground state (10 atoms, 5×5×5 k-mesh, further k-points of its own for the field's response): 13 s on 16 vCPUs (AMD EPYC).", "pydefect, finite-size charge corrections, 169 runs: 1 to 7 s each on 4 vCPUs, summing to 7.3 min.", "Its runs, timed or not, include those on the perfect crystal, and any on an element, but not those behind its hull of competing phases."]}}